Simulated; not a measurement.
{"formula": "Ca4In2Al", "space_group": "R-3m", "property": "orbital make-up of the electronic states", "method": {"name": "r²SCAN, with Löwdin's projections of the states", "program": "our DFT code", "known_error": "In our tests on 61 crystals, our DFT code and VASP agreed within 0.05 eV on a centre and 1 point on a share nine times in ten, but another choice of orbitals often changes a share by 10 to 60% of itself, and typically moves a centre by 0.1 eV, or by 0.3 for an early metal's d and 0.7 for a metal's p."}, "notes": ["Our DFT code projects the states on free atoms' orbitals, made orthogonal by Löwdin's method, and our own script averages over energy, so counts and shares are approximate.", "A shell's centre is the mean energy of the middle 80% of its filled states, over all its element's atoms, and its marks are the means around their 10% and 90% points. Its count includes its share of the bonds, so a formally empty shell has one too.", "Energies are from the Fermi level, and states are counted down to −17 eV. A shell may have gaps between its marks, so its centre is a mean and needn't be a level. Weight in a distant band can pull a mark far out, and the centre too.", "Densities of states are of both spins, and are converged to about 5%, except beside narrow peaks and in dips. Those at the Fermi level are averaged over about 0.1 eV, so beside a steep edge they take in its tail.", "The rest of the states lies in shells that aren't named, such as most elements' outer s, or in no orbital, as between the atoms. Most metals' empty p shells aren't projected on, so their neighbours' counts and shares take in part of that weight.", "The empty d shell of Ca is projected on for the shares, and not for the counts.", "The d shell of Ca is wide enough to take in part of the neighbours' states, so its weight at the Fermi level can be too high.", "These states are calculated without spin–orbit coupling, which would split In 5p."], "structure": {"cell": {"a": 5.337, "c": 26.36}, "sites": [["Ca", "6c", 0, 0, 0.125], ["Ca", "6c", 0, 0, 0.3753], ["In", "6c", 0, 0, 0.2525], ["Al", "3a", 0, 0, 0]], "relaxed_in": "r²SCAN", "starting_structure": "a calculated one from the Alexandria database"}, "values": {"filled_shells": {"In 5s": {"electrons_per_atom": 1.6, "centre_eV": -5.27, "lower_mark_eV": -6.2, "upper_mark_eV": -3.0}, "In 5p": {"electrons_per_atom": 3.3, "centre_eV": -1.12, "lower_mark_eV": -2.9, "upper_mark_eV": -0.2}, "Al 3p": {"electrons_per_atom": 2.5, "centre_eV": -1.7, "lower_mark_eV": -4.5, "upper_mark_eV": -0.8}}, "states_at_the_fermi_level_per_eV_per_atom": 0.35, "mean_states_per_eV_per_atom_in_ranges_from_the_fermi_level": {"−1.5 to 0 eV": 0.7, "−0.3 to 0 eV": 0.72, "0 to 0.3 eV": 0.43, "0 to 1.5 eV": 0.54}, "shares_at_the_fermi_level_percent": {"In 5p": 48, "Ca 3d": 32, "Al 3p": 5, "In 5s": 1, "the rest": 14}, "states_at_the_fermi_level_per_eV_per_atom_of_its_element": {"Ca 3d": 0.19, "In 5s": 0.007, "In 5p": 0.59, "Al 3p": 0.13}}, "ground_state": {"method": "r²SCAN", "program": "our DFT code", "energy_above_hull_meV_per_atom": 89, "magnetic_order": "none"}, "notes_on_the_results": {"notes": ["Within 1.5 eV of the Fermi level the density of states, per eV and atom and averaged over about 0.1 eV, is highest (1.20) at −1.10 eV. It stays above half of that from −1.33 to −0.93 eV. Within 1.5 eV of the Fermi level it is lowest (0.35) at the Fermi level."]}, "run_times": {"this_property": ["Our DFT code, r²SCAN single point with density of states, 2 runs (7 atoms, 8×8×8 k-mesh, 15×15×15 k-mesh for the density of states): 25 to 40 s each on 16 vCPUs.", "Of these, the runs added for the analysis of the shells (methods run: r²SCAN) used 11 vCPU-minutes.", "Of these, the runs added for the analysis of the Fermi level (methods run: r²SCAN) used 6.7 vCPU-minutes.", "A calculation may also rest on runs that weren't added for it."]}}